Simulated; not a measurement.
{"conductor": "TaN (WC type)", "boundary": "(22-47) twin boundary", "disorientation_deg": 82, "series": ["The resistance of grain boundaries in TaN (WC type): twins by 180° on planes through [1-100]", "The resistance of the (22-47) twin boundary in WC type conductors"], "method": "Landauer transmission at zero bias between two semi-infinite perfect crystals, from plane-wave PAW DFT in our DFT code, in r²SCAN and PBEsol, all on one structure. The junction's potential comes from a slab of 382 atoms, with about 25 Å or more of each crystal, k-points that span 38 Å or more, Fermi–Dirac occupations at 300 K and no search for lower electronic states. Each crystal's potential comes from a bulk run of its own. The plane waves fade out smoothly around 510 eV in r²SCAN and 480 eV in PBEsol. The conductance per area, G, is averaged over the electrons' energies at 300 K, with the atoms at rest, and is summed over 1,090 inequivalent k-points in r²SCAN, which the program refined. With G₁ and G₂ the perfect crystals' ballistic conductances, the specific resistance is 1/G − (1/G₁ + 1/G₂)/2, a formula that takes the arriving electrons' directions to be randomised. G is both spins' sum, as if they mixed freely in the crystals. 1 fΩ m² is 10⁻¹⁵ Ω m². In r²SCAN and PBEsol we left out the program's second self-consistent run, at 300 K and on refined k-points.", "structure_found_by": "The clean boundary is flat, ordered and at 0 K. 10,738 trials on interatomic potentials, ranked by the learned potential PET-MAD, proposed its forms, at the crystal's own composition. r²SCAN relaxed the best in a periodic bicrystal, whose boundaries are about 13 Å apart, and this is the lowest that ended soundly, or the simplest that ties with it. It was then set between two perfect crystals at r²SCAN's lattice, which were held at the offset of that bicrystal's grains, and r²SCAN relaxed the 19 Å between them again, in a slab with about 7 Å or more of each.", "tests": "On 15 ordered grain boundaries in 11 conductors, 25 Å of each crystal in the slab changed the resistance by at most 0.5%. Relaxing a region about 10 Å thicker around each of those boundaries changed its resistance by at most 2%. As a second code, SIESTA with TBtrans repeated 200 of our smaller ordered boundaries in PBEsol, on the same structures and by the same formula. Of those, 95 had a guest, and 183 were drawn at random. It gave no result on 2 more. Our DFT code's whole resistance differed from SIESTA's by a median 1.3%, and by at most 20%.", "lab_check": "We found no usable measurement of the resistance of a boundary or fault in such a compound. On elemental metals' clean boundaries this method missed its lab check, as in earlier studies, since real polycrystals resisted up to several times as much.", "doubts": ["Some of these results are doubtful; see the notes after them."], "results": {"r²SCAN": {"specific_resistance_fOhm_m2": 70.6, "conductance_per_fOhm_m2": 0.009245, "perfect_crystal's_ballistic_conductance_per_fOhm_m2": 0.0266, "percent_of_channels_reflected": 65.2, "specific_resistance_by_spin_fOhm_m2": {"up": 139, "down": 137}, "program's_estimate_of_the_k_sum's_error_in_the_conductance_percent": 1.0}, "PBEsol": {"specific_resistance_fOhm_m2": 44.3, "conductance_per_fOhm_m2": 0.01386, "perfect_crystal's_ballistic_conductance_per_fOhm_m2": 0.0359, "percent_of_channels_reflected": 61.4, "specific_resistance_by_spin_fOhm_m2": {"up": 86.5, "down": 90.4}, "program's_estimate_of_the_k_sum's_error_in_the_conductance_percent": 0.9}, "LDA": {"no_result": "It ran out of memory."}}, "range_across_methods_as_percent_of_their_mean": 45.7, "resistivity_that_one_such_boundary_across_a_line_every_10_nm_would_add_uOhm_cm": {"r²SCAN": 706, "PBEsol": 443}, "copper_calculated_likewise": {"boundary": "Σ5 (210)[001] symmetric tilt boundary", "specific_resistance_fOhm_m2": {"r²SCAN": 0.142, "PBEsol": 0.14, "LAK": 0.146}, "this_boundary's_over_that": {"r²SCAN": 500, "PBEsol": 320}}, "the_boundary": {"about": "In r²SCAN, for the clean boundary in the periodic bicrystal. A bond joins unlike atoms within 2.78 Å. An atom is disturbed if its neighbours lie, as a root mean square, over a tenth of the shortest bond from their places in either grain.", "lattice_constants_A": [2.937, 2.937, 2.885], "energy_J_m2": 3.047, "excess_volume_A3_per_A2": 0.73, "repeat's_area_A2": 59.9, "the_boundary's_plane_is": "no mirror or glide plane", "disturbed_atoms_per_nm2": 53.4, "net_bonds_missing_per_nm2": 26.7, "shortest_distances_A": {"bicrystal": {"N–N": 2.6, "N–Ta": 1.95, "Ta–Ta": 2.72}, "bulk": {"N–N": 2.88, "N–Ta": 2.23, "Ta–Ta": 2.88}}}, "its_electrons": {"method": "r²SCAN", "percent_reflected_at_0.15_eV_below_the_Fermi_level_at_it_and_0.15_eV_above": [57, 65, 80], "least_and_most_Bader_charge_e": {"between_the_crystals": {"Ta": [1.24, 2.25], "N": [-1.74, -1.59]}, "in_the_lower_crystal": {"N": -1.66, "Ta": 1.66}}, "least_and_most_moment_muB": {"Ta": [-0.18, 0.41], "N": [-0.01, 0.03]}}, "structure": {"repeat_in_the_plane_A": [[5.0862, 0.0, 0.0], [-2.5431, 11.7864, 0.0]], "lower_crystal": {"fills_the_heights_below_A": 3.64, "vectors_A": [[5.0862, 0.0, 0.0], [2.5431, 11.7864, 0.0], [-2.5431, -5.2531, 0.3594]], "atoms_A": [["Ta", -1.789, 11.764, 6.605], ["N", -0.941, 12.339, 8.581]]}, "atoms_between_A": [["Ta", 3.297, 6.642, 3.732], ["N", 1.602, 9.907, 3.911], ["Ta", 0.754, 1.393, 4.084], ["N", -0.942, 4.662, 4.272], ["Ta", 0.754, 7.919, 4.454], ["N", -0.941, 11.189, 4.624], ["Ta", 3.297, 2.678, 4.802], ["N", 1.6, 5.94, 4.995], ["Ta", -1.789, 9.197, 5.172], ["N", 4.145, 0.687, 5.336], ["Ta", 0.753, 3.96, 5.528], ["N", -0.942, 7.217, 5.718], ["Ta", 0.754, 10.48, 5.882], ["N", 1.601, 1.974, 6.053], ["Ta", 3.295, 5.237, 6.257], ["N", 1.604, 8.493, 6.432], ["Ta", -1.789, 11.767, 6.588], ["N", 4.143, 3.261, 6.78], ["Ta", 0.753, 6.509, 6.986], ["N", -0.94, 9.773, 7.139], ["Ta", 3.3, 1.278, 7.3], ["N", 1.598, 4.54, 7.515], ["Ta", 3.295, 7.781, 7.712], ["N", 1.607, 11.061, 7.826], ["Ta", 0.754, 2.556, 8.029], ["N", -0.945, 5.809, 8.245], ["Ta", 0.759, 9.057, 8.411], ["N", 1.599, 0.569, 8.537], ["Ta", 3.3, 3.83, 8.783], ["N", 1.591, 7.102, 8.982], ["Ta", -1.78, 10.347, 9.107], ["N", 4.138, 1.881, 9.275], ["Ta", 0.74, 5.114, 9.529], ["N", -0.945, 8.374, 9.691], ["Ta", 0.749, 11.671, 9.757], ["N", 1.586, 3.141, 10.015], ["Ta", 3.284, 6.361, 10.274], ["N", 1.612, 9.676, 10.326], ["Ta", 0.759, 1.138, 10.492], ["N", -0.911, 4.395, 10.683], ["N", -0.891, 10.961, 10.924], ["Ta", 0.687, 7.673, 10.996], ["Ta", 3.284, 2.531, 11.375], ["N", 1.55, 5.753, 11.466], ["N", 4.056, 0.549, 11.588], ["Ta", -1.731, 9.02, 11.755], ["N", -1.044, 7.061, 12.093], ["Ta", 0.838, 3.759, 12.116], ["Ta", 0.857, 10.352, 12.186], ["N", 1.583, 1.743, 12.319], ["Ta", 0.034, 1.009, 13.249], ["N", 2.564, 10.464, 13.262], ["Ta", 2.543, 6.258, 13.271], ["N", 2.521, 3.969, 13.285], ["Ta", -0.811, 10.391, 14.333], ["Ta", 4.163, 3.731, 14.412], ["N", 1.052, 7.086, 14.431], ["Ta", 1.755, 9.043, 14.777], ["N", 1.02, 0.584, 14.956], ["N", 3.542, 5.781, 15.061], ["Ta", 1.737, 2.588, 15.171], ["Ta", -0.684, 7.712, 15.522], ["N", 0.907, 11.027, 15.581], ["N", 0.906, 4.417, 15.855], ["Ta", 4.325, 1.203, 16.011], ["N", -1.602, 9.718, 16.187], ["Ta", 1.808, 6.395, 16.254], ["N", 3.49, 3.181, 16.511], ["Ta", -0.739, 11.726, 16.759], ["N", 0.953, 8.418, 16.827], ["Ta", -0.74, 5.15, 16.99], ["N", 0.937, 1.92, 17.248], ["Ta", 1.785, 10.401, 17.405], ["N", 3.499, 7.142, 17.538], ["Ta", 1.788, 3.868, 17.749], ["N", 3.485, 0.613, 17.984], ["Ta", -0.753, 9.102, 18.104], ["N", 0.945, 5.85, 18.278], ["Ta", 4.324, 2.599, 18.489], ["N", -1.604, 11.108, 18.691], ["Ta", 1.794, 7.827, 18.806], ["N", 3.488, 4.583, 19.01], ["Ta", 1.785, 1.32, 19.224], ["N", 0.942, 9.818, 19.377], ["Ta", -0.752, 6.554, 19.533], ["N", 0.94, 3.304, 19.743], ["Ta", 4.332, 0.024, 19.929], ["N", -1.601, 8.538, 20.085], ["Ta", 1.791, 5.281, 20.265], ["N", 3.484, 2.017, 20.469], ["Ta", -0.753, 10.524, 20.636], ["N", 0.942, 7.262, 20.802], ["Ta", -0.754, 4.004, 20.994], ["N", 0.94, 0.732, 21.185], ["Ta", 1.79, 9.242, 21.346], ["N", 3.486, 5.986, 21.526], ["Ta", 1.788, 2.722, 21.719], ["N", 0.942, 11.233, 21.895], ["Ta", -0.753, 7.964, 22.065], ["N", 0.942, 4.707, 22.25], ["Ta", 4.332, 1.437, 22.436], ["N", -1.601, 9.952, 22.609], ["Ta", 1.79, 6.687, 22.787], ["N", 3.485, 3.425, 22.971]], "upper_crystal": {"fills_the_heights_above_A": 23.06, "vectors_A": [[-5.0862, 0.0, 0.0], [-2.5431, -11.7864, 0.0], [2.5431, 5.2531, 0.3594]], "atoms_A": [["Ta", 4.332, 0.022, 19.915], ["N", 3.485, -0.552, 21.892]]}}, "notes_on_the_results": {"doubts": ["Few or none of the search's random starts led straight to this form, so a lower one may well exist.", "In r²SCAN and PBEsol: a crystal has few channels. ", "In the transmission's longer slab r²SCAN leaves a force of 0.10 eV/Å on a relaxed atom."]}, "run_times": ["r²SCAN relaxation between two leads, in our DFT code (182 atoms): 123 s on one H100.", "transmission in our DFT code, with no result as it ran out of memory, 14 runs: 5 to 693 s each on one H100.", "r²SCAN transmission in our DFT code, in which at least one calculation stopped for want of memory, 4 runs: 2 to 526 s each on 32 vCPUs (AMD EPYC).", "PBEsol transmission in our DFT code, in which at least one calculation stopped for want of memory, 4 runs: 2 to 484 s each on 32 vCPUs (AMD EPYC).", "LDA transmission in our DFT code, in which at least one calculation stopped for want of memory, 6 runs: 2 to 1,402 s each on 32 vCPUs (AMD EPYC, Intel Xeon).", "r²SCAN transmission in our DFT code (382 atoms): 5,372 s on one H100.", "PBEsol transmission in our DFT code (382 atoms): 4,382 s on one H100."]}